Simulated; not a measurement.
{"formula": "LaPdBi", "space_group": "F-43m", "property": "the elastic constants, and the bulk, shear and Young's moduli", "method": {"name": "small strains, starting from the crystal as relaxed in PBE", "program": "our DFT code", "run_in": "PBE", "as_run": ["Our DFT code strained the relaxed crystal, in PBE."], "in_general": "The cell is strained slightly along each independent direction, its atoms are relaxed, and the elastic constants are read from the stresses, in the ground state's own method and magnetic order. The moduli are Hill's means for a dense polycrystal at 0 K. They say how a perfect crystal gives at first, and nothing of when it yields or breaks. Our DFT code, VASP or ABINIT gives the forces and stresses, and our own scripts fit the constants to them. Outside our DFT code they also relax the atoms, and they correct VASP's stress for its cutoff."}, "notes": ["Our DFT code strained the relaxed crystal, in PBE."], "values": {"bulk_modulus_in_GPa": 70, "shear_modulus_in_GPa": 32, "Young's_modulus_in_GPa": 83}, "structure": {"cell": {"a": 6.956}, "sites": [["La", "4a", 0, 0, 0], ["Pd", "4c", 0.25, 0.25, 0.25], ["Bi", "4b", 0.5, 0.5, 0.5]], "relaxed_in": "PBE", "starting_structure": "a calculated one from the Materials Project"}, "notes_on_the_results": {"notes": ["Elastic constants in GPa (atoms relaxed under strains of about 1%): C₁₁ = 122, C₁₂ = 44.0, C₄₄ = 28.0.", "A polycrystal, by Hill's mean: bulk modulus 70.0 GPa, shear modulus 31.9 GPa, Young's modulus 83.2 GPa, Poisson's ratio 0.30."]}, "run_times": {"this_calculation": ["Our DFT code, PBE relaxation in a fixed cell for the elastic constants, 2 runs (3 atoms, 15×15×15 k-mesh): 23 s (4 steps) and 24 s (5 steps) on 16 vCPUs (AMD EPYC)."]}}